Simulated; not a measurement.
{"formula": "MnPd", "space_group": "P4/mmm", "property": "surface energy and work function", "of": {"face": "(0 0 1)", "terminations": ["Mn, with Pd at 1.81 Å beneath it as cut", "Pd, with Mn at 1.81 Å beneath it as cut"]}, "method": {"name": "r²SCAN on a slab", "program": "dft", "known_error": "In our r²SCAN tests on four faces of Fe and Ni, work functions were 0.25 to 1.0 eV too low, and Fe's mean surface energy matched measurement; other magnets' are untested."}, "notes": ["The slab was started in the crystal's magnetic order, and no other was tried at the face.", "The surface stress is rough: in our test on one face of a metal, it went from 0.8 to 1.9 N/m with the mesh and the thickness.", "The moments are sizes, for each element's outermost atoms, however deep those lie. Each is within a sphere whose radius is about 0.4 of its atom's shortest bond, so a change in that bond at the face changes the value by that alone.", "The cut breaks 49.4 Mn–Pd (2.71 Å) bonds per nm², for the two new faces together.", "The slab's two sides differ, so its energy and stress are their means, and any pair of numbers is in the order of the terminations.", "The slab is bare and stoichiometric. A learned potential (PET-OMat) chose its cut and starting positions, from which r²SCAN relaxed it, with its middle held. A reconstruction may have been missed, and no other thickness was tried.", "The remaining notes are on the crystal's structure and ground state.", "r²SCAN can give a metal moments that are too large, or that the real one lacks, and can choose the wrong order.", "r²SCAN's large moments on Mn made several metals' volumes over 5% too large in our tests."], "caution": "The crystal's structure or ground state is in some doubt; see the notes after the results.", "values": {"mean_surface_energy_J_per_m2": 1.93, "work_function_eV": [4.28, 4.58], "mean_tensile_surface_stress_averaged_over_directions_N_per_m": 1.0, "outer_atoms_move_out_from_slab_middle_A": [{"Mn": -0.01}, {"Pd": -0.09}], "moment_within_spheres_of_topmost_atoms_μB": [{"Mn": 4.29}, {"Mn": 4.05}], "their_moment_within_spheres_in_the_crystal_μB": [{"Mn": 4.12}, {"Mn": 4.12}]}, "structure": {"cell": {"a": 2.847, "c": 3.626}, "sites": [["Mn", "1a", 0, 0, 0], ["Pd", "1d", 0.5, 0.5, 0.5]], "relaxed_in": "r²SCAN", "starting_structure": "a calculated one from the Materials Project", "slab": {"atoms": 16, "thickness_A": 14.5, "surface_cell": {"a": 4.03, "b": 4.03, "gamma": 90.0}}}, "ground_state": {"method": "r²SCAN", "program": "dft", "energy_above_hull_meV_per_atom": 0, "magnetic_order": "antiferromagnetic"}, "notes_on_the_results": {"notes": ["Another cut of this face gives 2.16 J/m².", "The remaining notes are on the crystal's structure and ground state.", "The crystal's relaxation began in space group Pm-3m with 2 atoms in the primitive cell, and didn't keep that symmetry.", "Against the structure on which the magnetic orders were first compared, the lowest one's relaxation strains the crystal by up to 15.3%."]}, "run_times": {"this_property": ["The learned potential PET-OMat, first guess at the structure, which DFT may not use (4 atoms): 6 s on 4 vCPUs (Intel Xeon).", "The learned potential PET-OMat, screening and relaxations of candidate slabs, 3 runs (at most 96 atoms): from 22 s (1 face) to 1.8 min (12 faces) on 16 vCPUs, summing to 2.6 min.", "r²SCAN relaxation in a fixed cell, 5 runs (spin-polarised, cell with vacuum): from 49 s (16 atoms, 81 k-points, 3 steps) to 11 min (32 atoms, 40 k-points, 4 steps) on 16 vCPUs (AMD EPYC), summing to 22 min.", "r²SCAN single point, 7 runs (spin-polarised): from 29 s (8 atoms, 1,800 k-points) to 5.0 min (32 atoms, 75 k-points, cell with vacuum) on 16 vCPUs (AMD EPYC), summing to 15 min.", "r²SCAN single point, 3 runs (4 atoms, spin-polarised): from 37 s (3,528 k-points) to 59 s (3,450 k-points) on 4 vCPUs, summing to 2.5 min.", "Together these used 11 vCPU-hours.", "These runs were for 5 cuts of its faces together."]}}